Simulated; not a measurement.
{"formula": "Cu3Ag", "space_group": "P4/nmm", "property": "electric field gradients and quadrupole couplings", "method": {"name": "r²SCAN", "program": "dft", "known_error": "In our tests on 74 crystals, 83 quadrupole couplings of various elements lay typically 10% from the measured ones, and within 25% four times in five, though small ones can be far off."}, "caution": "Some of these results are doubtful; see the notes after them.", "values": {"sites": null}, "structure": {"origin_choice": 2, "cell": {"a": 2.719, "c": 14.004}, "sites": [["Cu", "2c", 0.25, 0.25, 0.0561], ["Cu", "2c", 0.25, 0.25, 0.3312], ["Cu", "2c", 0.25, 0.25, 0.5561], ["Ag", "2c", 0.25, 0.25, 0.8064]], "relaxed_in": "r²SCAN", "starting_structure": "a calculated one from the Open Quantum Materials Database"}, "ground_state": {"method": "r²SCAN", "program": "dft", "energy_above_hull_meV_per_atom": 81, "magnetic_order": "none"}, "notes_on_the_results": {"notes": ["The gradients are for atoms at rest. Vzz is the tensor's principal value of largest size, in 10²¹ V/m², and η its asymmetry. C_Q is the size of eQVzz/h, for ⁶³Cu, which has spin 3/2 and Q = −220 mb (Stone, IAEA, INDC(NDS)-0833, 2021). A site's number counts its element's sites in the structure's order. None is given as a value, since a gradient at Cu didn't settle.", "The gradient at Cu1 didn't settle, since its Vzz of about +0.09 changes by 0.13 on a coarser mesh of k-points.", "The gradient at Cu2 didn't settle, since its Vzz of about −0.23 changes by 0.09 on a coarser mesh of k-points.", "At Cu3, Vzz = +0.167 along c and η = 0, so ⁶³Cu has C_Q = 0.887 MHz and its NQR line at 0.443 MHz. A coarser mesh of k-points changes it by 20%.", "By Löwdin's projections, Cu3's d orbitals hold 9.81 electrons, and dxy + dx²−y² − (dxz + dyz)/2 − dz² is 0.00, with z along the axis of Vzz. These counts move charge from anions to cations, so they compare only between sites with like neighbours, and to about 0.03 electron. A positive imbalance makes Vzz more positive, but uneven p orbitals, which aren't counted, often outweigh it.", "Vzz at other sites: Ag +0.70.", "At another element's site that isn't called unsure, a coarser mesh of k-points may change the gradient by up to a quarter, or by 0.04 × 10²¹ V/m² where it is small.", "The remaining notes are on the crystal's structure and ground state.", "Another structure of this formula, one from OQMD in space group P4/nmm too but with its atoms arranged differently, lies 23 meV per atom below the crystal."]}, "run_times": {"this_property": ["r²SCAN single point with electric field gradients (8 atoms, 3,600 k-points): 16 s on 16 vCPUs (AMD EPYC).", "r²SCAN single point with electric field gradients (8 atoms, 1,734 k-points): 30 s on 4 vCPUs (AMD EPYC).", "r²SCAN single point (8 atoms, 900 k-points): 30 s on 4 vCPUs (AMD EPYC).", "Together these used 8.3 vCPU-minutes."]}}